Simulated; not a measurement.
{"formula": "Ti5CrFe4", "space_group": "P4/mmm", "property": "magnetic moments under pressure", "method": {"name": "r²SCAN, from cells of slightly less and more volume with the shape and atoms relaxed, at 0 K", "program": "dft", "known_error": "In our tests of r²SCAN on three strongly magnetic metals, the net moment's fall with pressure was within 12% of the measured one in two of them, but three times too small in YFe₂, and in 29 crystals whose d ln m/d ln V was 1 or more, another meta-GGA found no magnetic order in half, and typically differed by a factor of two in the rest."}, "notes": ["The remaining notes are on the crystal's structure and ground state.", "r²SCAN puts the magnetic metals Cr, Fe and Co too low in energy beside many of their compounds, so one that has been made can seem unstable, most of all where that element is among its competing phases.", "r²SCAN can give a metal moments that are too large, or that the real one lacks, and can choose the wrong order."], "caution": "The crystal's structure or ground state is in some doubt; see the notes after the results.", "values": {"log_moment_slope_with_log_volume": 4.89, "hydrostatic_bulk_modulus_GPa": 184}, "structure": {"cell": {"a": 2.951, "c": 14.959}, "sites": [["Ti", "1a", 0, 0, 0], ["Ti", "2g", 0, 0, 0.1966], ["Ti", "2g", 0, 0, 0.3927], ["Cr", "1d", 0.5, 0.5, 0.5], ["Fe", "2h", 0.5, 0.5, 0.0977], ["Fe", "2h", 0.5, 0.5, 0.2933]], "relaxed_in": "r²SCAN", "starting_structure": "a calculated one from the Alexandria database"}, "ground_state": {"method": "r²SCAN", "program": "dft", "energy_above_hull_meV_per_atom": 27, "magnetic_order": "ferromagnetic", "kind_of_order_is_decided_in_this_method": false}, "notes_on_the_results": {"notes": ["With 2% less and more volume (steps of 0.02 in ln V), and the shape and atoms relaxed, in the same magnetic order, the pressure changes by +3.85 and −3.52 GPa, which is a bulk modulus of 184 GPa. Each 1% of volume changes a by 0.32% and c by 0.35%.", "The integral of the spin density's size, which is 0.33 μB per atom, changes by −7.90% when squeezed and by +11.68% when stretched, so d ln m/d ln V is 4.89. The net moment changes by −0.029 and +0.031 μB per formula unit.", "The remaining notes are on the crystal's structure and ground state.", "The magnetic order is undecided, since the lowest states are too close to rank with confidence."]}, "run_times": {"this_property": ["r²SCAN relaxation in a fixed cell, 5 runs (10 atoms, 676 k-points, spin-polarised): from 16 s (1 step) to 50 s (3 steps) on 16 vCPUs, summing to 3.0 min."]}}